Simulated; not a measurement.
{"material": "amorphous Sb₁₀Te₈₃Se₇", "family": "selector and phase-change alloys", "design": {"base": "Te", "second": "Se", "second_percent": 7, "third": "Sb", "third_percent": 10, "fourth": null, "fourth_percent": 0}, "nominal_atomic_percent": {"Sb": 10.0, "Se": 7.0, "Te": 83.0}, "method": "One cell of this glass. A learned potential (a NEP) made a melt of about 100 atoms at 1400 K. The DFT code then cooled it on r²SCAN+rVV10's own forces, from 1200 to 300 K at 14 K/ps under 0.3 GPa, at Γ, with large-core PAW datasets, a cutoff of 300 eV, a smearing of 0.15 eV, steps of 10 fs and a loose convergence of the electrons. It then relaxed the atoms and the volume at 0 K, with its usual datasets. One cell's values scatter about the glass's. The load was chosen to bring six trial glasses near their measured densities when a learned potential cooled them. So fast a quench leaves more disorder than a real glass has, and the composition may really crystallise or unmix. The DFT code calculated the cells in r²SCAN+rVV10 at Γ, without spin. A cell counts as relaxed if no force is over 0.15 eV/Å. A learned potential proposes how the ions follow a strain or a field, and directions in which it slides are pinned. That can leave one cell's modulus a fifth too high. The moduli are Voigt's averages, an upper bound. Neighbours are counted within 0.4 Å of the sum of their covalent radii but not across four-membered rings, and their means are over the atoms. The mean bond length averages each kind of bond's median. The formation energy is from the elements' crystals, in the same build and at the same cutoff but on their own k-meshes, with no correction. The electrons' responses are plain r²SCAN's. ε∞ and the Born charges are by perturbation theory, on a shifted 2×2×2 mesh. The spectrum is the DFT code's, of independent electrons on a 2×2×2 mesh, with the empty bands raised by HSE06's shift. Tauc's line is fitted where α is 100,000 to 400,000 per cm. The index is at 1550 nm, from that spectrum alone. The index leaves out the defects' absorption, below the Tauc gap or under 0.25 eV in r²SCAN. A nearly gapless cell's index can be a fifth from the others'. In plain r²SCAN this cell's gap is 0.56 eV at Γ, but 0.34 eV on the spectrum's mesh, so a gap at Γ overstates its band gap.", "check_against_measurements": "None of these values has been checked against measurements.", "atoms_in_the_cell": {"Sb": 10, "Se": 7, "Te": 83}, "density_g_per_cm3": 5.68, "youngs_modulus_gpa": null, "mean_coordination": 2.36, "mean_bond_length_angstrom": 2.82, "formation_energy_ev_per_atom": 0.078, "static_dielectric_constant": 40.811, "refractive_index": 4.799, "tauc_gap_ev": 0.655, "bulk_modulus_gpa": null, "shear_modulus_gpa": null, "electronic_dielectric_constant": 19.228, "hse06_gap_between_levels_at_gamma_ev": 0.772, "failures": [], "structure_relaxed_by_dft": {"cubic_cell_side_angstrom": 15.346, "positions_angstrom": {"Sb": [[1.923, 8.696, 7.763], [12.986, 13.431, 13.35], [2.21, 15.148, 10.129], [3.677, 13.613, 6.881], [11.735, 6.074, 11.002], [5.46, 8.5, 14.593], [13.732, 6.594, 6.841], [4.218, 7.628, 10.892], [9.205, 3.608, 12.579], [0.93, 0.675, 4.832]], "Se": [[11.524, 3.139, 13.683], [3.45, 0.725, 7.754], [7.077, 9.189, 1.124], [10.187, 4.108, 10.264], [1.375, 13.517, 5.423], [6.972, 9.071, 5.114], [10.799, 7.772, 9.315]], "Te": [[10.936, 6.691, 6.922], [7.273, 6.152, 7.88], [1.838, 7.679, 13.454], [13.502, 7.438, 14.601], [14.548, 5.669, 3.172], [11.208, 10.532, 4.657], [12.267, 13.981, 1.923], [13.35, 3.012, 6.882], [1.251, 3.728, 3.634], [9.572, 8.453, 3.545], [0.023, 5.555, 12.794], [13.943, 5.264, 9.407], [2.36, 14.189, 1.272], [2.578, 13.22, 12.551], [11.878, 11.551, 9.393], [12.528, 13.176, 7.244], [3.731, 3.978, 1.6], [0.621, 2.428, 7.677], [6.194, 3.645, 0.217], [1.984, 7.584, 5.18], [10.345, 0.864, 14.513], [7.998, 15.318, 2.858], [13.51, 1.855, 11.368], [7.908, 8.944, 11.104], [6.127, 11.389, 2.172], [6.388, 1.892, 7.332], [10.142, 2.573, 5.102], [5.67, 12.583, 9.511], [2.456, 11.025, 10.817], [14.716, 0.18, 9.444], [14.082, 9.469, 12.565], [8.954, 10.968, 7.82], [10.818, 15.232, 8.142], [12.248, 9.365, 0.961], [14.425, 8.962, 8.424], [9.876, 5.524, 0.66], [13.528, 4.067, 1.162], [8.996, 12.958, 12.538], [2.135, 2.466, 11.589], [8.64, 11.991, 5.27], [8.454, 13.873, 15.197], [10.902, 14.818, 11.68], [5.534, 1.199, 14.239], [5.43, 14.814, 11.114], [3.272, 10.21, 15.205], [3.914, 0.638, 2.841], [5.618, 14.194, 4.053], [4.449, 3.271, 10.312], [8.635, 3.526, 7.313], [14.799, 10.726, 6.26], [13.648, 8.839, 4.497], [5.537, 3.207, 4.704], [9.975, 12.395, 1.825], [1.592, 12.476, 8.567], [0.244, 12.278, 14.719], [2.818, 0.832, 14.135], [3.727, 6.74, 1.903], [5.492, 5.264, 11.867], [10.733, 1.22, 1.97], [7.744, 6.011, 2.35], [2.14, 4.449, 6.165], [0.369, 3.794, 14.871], [7.674, 3.072, 3.01], [9.447, 15.203, 5.54], [11.372, 9.475, 12.082], [14.127, 11.439, 1.611], [6.103, 6.652, 5.442], [11.479, 6.422, 3.792], [5.001, 12.451, 15.196], [14.133, 12.181, 11.031], [7.559, 0.961, 9.979], [8.851, 6.275, 13.546], [14.476, 0.486, 13.569], [3.03, 9.936, 3.992], [6.105, 8.746, 8.991], [1.197, 7.406, 0.824], [2.515, 6.284, 9.132], [10.59, 10.816, 14.428], [13.438, 0.904, 4.971], [0.059, 0.206, 2.101], [8.361, 13.585, 8.88], [6.383, 10.542, 12.791], [4.788, 10.371, 6.023]]}}, "notes_on_the_results": {"why_null": "Values of youngs_modulus_gpa, bulk_modulus_gpa and shear_modulus_gpa that aren't known to be sound are left out."}, "run_times": ["melt and quench on a learned NEP in LAMMPS, and an anneal on PET-MAD-S 1.6, of which only 4 hot melts are used here, 6 runs (100 atoms): 753 to 1,094 s each on 4 vCPUs (AMD EPYC).", "r²SCAN+rVV10 dynamics in the DFT code, for one of a quench's four stages, 16 runs (100 atoms): 175 to 256 s each on one H100.", "r²SCAN+rVV10 relaxation, 4 runs (100 atoms): 135 to 487 s each on 8 vCPUs (Intel Xeon).", "r²SCAN optical spectrum and HSE06 levels in the DFT code, 4 runs (100 atoms): 190 to 348 s each on 16 vCPUs (AMD EPYC, Intel Xeon).", "r²SCAN+rVV10 elastic constants in the DFT code, with the ions' moves proposed by the learned potential PET-MAD-S 1.6, 4 runs (100 atoms): 250 to 598 s each on 16 vCPUs (AMD EPYC, Intel Xeon).", "r²SCAN response to a field in the DFT code, 2 runs (100 atoms): 40 to 43 s each on one H100.", "r²SCAN+rVV10 force constants in the DFT code, along moves proposed by the learned potential PET-MAD-S 1.6, 2 runs (100 atoms): 138 to 175 s each on 16 vCPUs (AMD EPYC)."]}